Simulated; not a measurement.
{"title": "Selective deposition: binding and first reactions of Hf(MeCp)₂Me(OMe) [methoxo(methyl)bis(methylcyclopentadienyl)hafnium] on α-cristobalite SiO₂(101) with 4.9 Si–H per nm²", "notation": "A star marks what is bound to the surface. MeCp is methylcyclopentadienyl, Me is methyl and OMe is methoxo.", "series": [{"series": "Selective deposition: Hf(MeCp)₂Me(OMe) [methoxo(methyl)bis(methylcyclopentadienyl)hafnium] on each surface", "what_changes": "the surface"}, {"series": "Selective deposition: each precursor on α-cristobalite SiO₂(101) with 4.9 Si–H per nm²", "what_changes": "the precursor"}], "method": {"slab": "The slab was cut from the bulk crystal, with two sheets of tetrahedra. Its lowest layers are held at the bulk's places, and their cut bonds are capped with H. Its top was annealed with the learned potential PET-MAD-S 1.6, and r²SCAN+rVV10 then chose among several forms. For this record DFT relaxed all but the 40 held atoms of the slab's 104 (Si₃₂H₁₆O₅₆), in a periodic cell of 12.86 by 12.86 Å at 99° (1.63 nm²) that is 30 Å high.", "dft": "Plane-wave PAW DFT, with a cutoff of 540 eV (around which the plane waves fade out), the Γ point alone, Gaussian smearing of 0.01 eV and a dipole correction. Each gas is one molecule in a box, at the same cutoff. Structures were converged on r²SCAN+rVV10's own forces, to 0.03 eV/Å unless a doubt says otherwise, by our optimiser, in which a learned potential only chooses the next point. Each energy is then a single point with a search for lower electronic states, magnetic ones included. The values in HSE06-D3(BJ), optB88-vdW, rev-vdW-DF2 and ωB97M-V are such single points on r²SCAN+rVV10's structures, and not those methods' own minima or saddles.", "search_for_poses": "Poses of the whole molecule were proposed by the learned potential PET-MAD-S 1.6.0 and another learned potential, from 240 starts and by brief heating. DFT relaxed 6 of the lowest. The bound state is the lowest that stayed whole, of those and of the reactions' own starts, and a lower one may exist.", "search_for_reactions": "The sorts of reaction were chosen by rule, from the molecule's groups and the face's sites. Each was searched with the potential PET-MAD (PET-MAD-S 1.6, learned from r²SCAN without spin), with D3(BJ) added, from many docked starts at a few sites of each kind and from the lowest poses, by climbing from half-made bonds and by driving them. A second search with a learned potential proposed further paths. DFT followed the likeliest paths of the likeliest sorts, going by their tops and by how firmly their products are held. A product is its own path's, and a lower one may lie at another site. A saddle has a negative curvature in DFT, and was followed down on both sides. No barrier was searched for between the gas, the bound state and a path's own start. A lower path, or another reaction altogether, may exist.", "warnings": "The optimiser's points go through the program's interface for dynamics, which can warn of a trajectory's energy whenever the search jumps to an unrelated structure. A real change of electronic state at a given structure shows against its single point, and is then listed as a doubt.", "states": "All of these are r²SCAN+rVV10's, unless a key names another method. An atom's number is its place in the cell, and a bonded neighbour is any atom within about 1.3 times the sum of the covalent radii, which at a saddle can be a mere contact. Energies count from the surface before the step, with any arriving gas far away. An imaginary wavenumber is from DFT's curvature along a direction that the optimiser's model gave, so its size is a lower limit. A slab's gap and edges are those of the whole thin slab at its k-points, surface states and underside included, so they aren't the material's own. Where a molecule has no bound empty level, its LUMO is a state of its box. The dipole is the whole cell's, and is positive where its positive end is on top. Lists of vibrations hold the other atoms still, and so can give a smaller imaginary one. Positions are those of the molecule and the atoms that hold it, with the vacuum along +z."}, "known_errors": ["This method's transition states missed our check against measurements: r²SCAN+rVV10 put 18 of 19, mostly of small molecules on silicon and metals, lower against the gas than experiments do, and was off by 0.38 eV on average (76% of their mean size, or 3.7 decades in a rate at 250 °C), and rev-vdW-DF2 by 0.30 eV (59%). A second check judged r²SCAN+rVV10's mean errors by pass marks that we fixed beforehand. Its measurements are mostly of small molecules, and its desorptions mostly of weakly bound ones, near 200 K. The 55 free-energy barriers to desorption from metals were 22% off, mostly too high, which passes, but is no better than guessing one value for all (rev-vdW-DF2 was 30% off, mostly too low, and misses). Without Au and Ag r²SCAN+rVV10's error is 32%, which would miss. The 31 on bare oxides and graphite were 18% off, which passes (rev-vdW-DF2 was 29% off, and misses). The 20 prefactors of desorption were 1.5 decades off, mostly too high, which only just passes, but is no better than guessing one value for all. The 16 free-energy barriers to a first reaction on metals were 26% off, mostly too low, which misses (rev-vdW-DF2 was 26% off, mostly too low, and misses). The 14 free-energy barriers to a layer's decomposition on metals were 51% off, mostly too high, which misses, and is no better than guessing one value for all (rev-vdW-DF2 was 50% off, and misses). The worst was four times too high, in a perfect layer that left its fragments no free site, and 3 more layers gave no value. The 10 chances that a precursor reacts at a collision were 4.2 decades off, too high in 8, which misses, and is no better than guessing one value for all (rev-vdW-DF2 was 4.0 decades off, too high in 8, and misses). About half of those references are our estimates from the dose that saturates a face, whereas the calculation is for its best site. The 12 chances that H₂ or CH₄ reacts at a collision with a metal were 1.6 decades off, too high in 12, which passes (rev-vdW-DF2 was 1.0 decades off, too high in 10, and passes). The 43 full layers' densities were 27% off, which misses. On metals the outcome was right for 42 of 43 molecules that react on heating, and 18 of 27 that leave whole, which misses. Another 5 of its slowest cases hadn't ended. No rate was checked for a precursor of Mo, Ru or Hf, on a native oxide, or for any precursor on a layer.", "In r²SCAN+rVV10, 39 bound states moved by 0.02 eV on average (1% of the binding), and by 0.2 eV at most. The tops of 34 fastest reactions moved by 0.11 eV (11% of the barrier): four were lower by 0.1 to 0.5 eV, and three were higher, the worst by 0.8 and 1.2 eV. Once a slower reaction's top fell by 0.5 eV, which made it the fastest. Both searches share their potentials and their rules for sites, so they can miss the same path.", "Outside the rates, energies are electronic ones, extrapolated to no smearing, with no zero-point, thermal or entropy terms and no spin–orbit coupling. They hold for this slab and coverage, and the slab's size wasn't varied for this case.", "The face is one ideal slab, without steps, defects or impurities other than any that its description names, and it carries one such molecule in each cell.", "These are calculated steps on ideal slabs, and no forecast of whether or where a film grows, even where the methods agree. A rule that we built on such steps called 22 of 50 published cases of selective deposition rightly (44%), where always saying “no selectivity” gets 25."], "binding": {"value": {"quantity": "adsorption energy, which is negative where it binds. With its sign turned it's the barrier to desorption, if none lies in the way of adsorption", "eV": {"r²SCAN+rVV10": -0.6, "HSE06-D3(BJ)": -0.79, "optB88-vdW": -0.84, "rev-vdW-DF2": -0.56, "ωB97M-V": -0.72}, "agreement": "The slab's 5 methods with dispersion agree on the sign, and span 0.28 eV, or 47% of r²SCAN+rVV10's value."}, "relaxed_poses_above_the_lowest_in_r²SCAN+rVV10_eV": "0.00, 0.00, 0.02, 0.04, 0.04, 0.06. These are the relaxations' own energies, before any search for a lower magnetic state.", "held_by": "no bond or hydrogen bond, going by distances", "shortest_distances_Å": {"its H to the face's O": 2.36}, "states": {"the surface alone": {"bonded_neighbours_Å": {"Si63": "O87 1.61, O67 1.61, O47 1.62, O70 1.62", "O87": "Si63 1.61, Si83 1.62"}, "bader_charges_e": {"Si63": 3.36, "O87": -1.68}, "gap_eV": {"r²SCAN+rVV10": 7.39, "HSE06-D3(BJ)": 8.55}, "band_edges_from_the_vacuum_eV": {"r²SCAN+rVV10": {"highest_filled": -8.14, "lowest_empty": -0.74}, "HSE06-D3(BJ)": {"highest_filled": -8.93, "lowest_empty": -0.38}}, "dipole_e_Å": 0.07}, "the free molecule": {"bonded_neighbours_Å": {"Hf105": "O137 1.93, 11 C at 2.26 to 2.56", "H131": "C124 1.08"}, "bader_charges_e": {"Hf105": 2.27, "H131": 0.03}, "homo_lumo_gap_eV": {"r²SCAN+rVV10": 4.4, "HSE06-D3(BJ)": 5.19}}, "the bound molecule": {"bonded_neighbours_Å": {"Si63": "O67 1.61, O47 1.62, O87 1.62, O70 1.62", "O87": "Si63 1.62, Si83 1.62", "Hf105": "O137 1.93, 11 C at 2.25 to 2.56", "H131": "C124 1.08"}, "bader_charges_e": {"Si63": 3.36, "O87": -1.68, "Hf105": 2.27, "H131": 0.05, "sum over the atoms from the gas": -0.01}, "gap_eV": {"r²SCAN+rVV10": 4.29, "HSE06-D3(BJ)": 5.1}, "dipole_e_Å": -0.2}}, "vibrations": {"method": "r²SCAN+rVV10, harmonic, with imaginary wavenumbers written as negative", "moving_atoms": "C14H20HfO", "zero_point_energy_less_the_reactants_eV": 0.02, "wavenumbers_per_cm": [3239, 3235, 3230, 3222, 3212, 3211, 3203, 3198, 3113, 3108, 3082, 3079, 3070, 3064, 3021, 3018, 3017, 3002, 2988, 2943, 1526, 1525, 1497, 1490, 1485, 1484, 1477, 1474, 1467, 1445, 1442, 1440, 1429, 1428, 1416, 1401, 1396, 1381, 1378, 1269, 1260, 1259, 1253, 1192, 1176, 1173, 1169, 1097, 1093, 1069, 1066, 1056, 1048, 1046, 1046, 991, 990, 954, 953, 907, 902, 872, 872, 870, 851, 818, 808, 800, 796, 652, 644, 641, 637, 629, 629, 626, 576, 473, 459, 349, 342, 337, 333, 291, 284, 277, 253, 235, 222, 209, 193, 185, 169, 158, 143, 141, 122, 101, 80, 69, 62, 51, 43, 39, 30, 26, 19, 16]}, "positions_Å": "O47 10.58 10.65 10.33; Si63 11.18 10.81 11.82; O67 12.64 10.13 11.93; O70 11.32 12.36 12.26; Si83 8.88 9.07 12.81; O87 10.17 10.04 12.83; Hf105 10.29 12.69 17.11; C106 8.47 12.08 15.50; C107 7.95 13.20 16.20; C108 7.65 14.55 15.64; C109 7.79 12.81 17.54; C110 8.15 11.44 17.67; C111 8.56 10.99 16.41; H112 8.70 12.05 14.44; H113 7.76 15.32 16.40; H114 6.63 14.59 15.25; H115 8.33 14.80 14.82; H116 7.45 13.45 18.34; H117 8.14 10.87 18.59; H118 8.91 9.99 16.17; C119 12.37 12.38 15.73; C120 12.85 12.61 17.04; C121 13.66 13.77 17.50; C122 12.42 11.52 17.84; C123 11.70 10.62 17.02; C124 11.67 11.15 15.71; H125 12.51 13.04 14.88; H126 14.73 13.52 17.49; H127 13.40 14.07 18.51; H128 13.52 14.64 16.85; H129 12.61 11.41 18.89; H130 11.24 9.70 17.35; H131 11.18 10.71 14.86; C132 10.33 12.95 19.35; H133 11.27 13.42 19.67; H134 9.52 13.61 19.67; H135 10.23 12.02 19.91; C136 11.00 15.75 16.17; O137 10.50 14.56 16.68; H138 11.47 16.34 16.97; H139 10.21 16.35 15.72; H140 11.76 15.57 15.40"}, "reactions": [{"sort": "a swap of its OMe for the hydrogen of the face's Si–H", "equation": "Si–H* + Hf(MeCp)₂Me(OMe) → Si–OMe* + HfH(MeCp)₂Me", "reacting_bonds": {"where_the_path's_search_began": "at a SiH bonded to three O", "bonds_to_form": ["Si81–O137", "Hf105–H101"], "bonds_to_break": ["Si81–H101"], "bonds_free_to_break_or_stay": ["Hf105–O137"]}, "outcome": "Two saddles were found on the path.", "doubts": ["Some of these results are doubtful; see the notes after them."], "values": [{"quantity": "barrier, from the bound molecule to the highest saddle", "eV": {"r²SCAN+rVV10": 1.08, "HSE06-D3(BJ)": 1.12, "optB88-vdW": 1.2, "rev-vdW-DF2": 1.21, "ωB97M-V": 1.04}, "agreement": "The slab's 5 methods with dispersion span 0.17 eV, or 16% of r²SCAN+rVV10's value."}, {"quantity": "energy of the highest saddle, from the reactants apart", "eV": {"r²SCAN+rVV10": 0.47, "HSE06-D3(BJ)": 0.34, "optB88-vdW": 0.35, "rev-vdW-DF2": 0.65, "ωB97M-V": 0.31}, "agreement": "The slab's 5 methods with dispersion agree on the sign, and span 0.34 eV, or 72% of r²SCAN+rVV10's value."}, {"quantity": "reaction energy with all the products on the surface, from the reactants apart", "eV": {"r²SCAN+rVV10": -0.24, "HSE06-D3(BJ)": -0.5, "optB88-vdW": -0.41, "rev-vdW-DF2": -0.12, "ωB97M-V": -0.45}, "agreement": "The slab's 5 methods with dispersion agree on the sign, and span 0.38 eV, or 158% of r²SCAN+rVV10's value."}, {"quantity": "reaction energy with the by-product in the gas, from the reactants apart", "eV": {"r²SCAN+rVV10": 0.28, "HSE06-D3(BJ)": 0.21, "optB88-vdW": 0.36, "rev-vdW-DF2": 0.36, "ωB97M-V": 0.21}, "agreement": "The slab's 5 methods with dispersion agree on the sign, and span 0.15 eV, or 54% of r²SCAN+rVV10's value."}, {"quantity": "desorption energy of the by-product, which includes the surface's relaxation afterwards, with no barrier searched for", "eV": {"r²SCAN+rVV10": 0.52, "HSE06-D3(BJ)": 0.71, "optB88-vdW": 0.77, "rev-vdW-DF2": 0.48, "ωB97M-V": 0.65}, "agreement": "The slab's 5 methods with dispersion agree on the sign, and span 0.29 eV, or 56% of r²SCAN+rVV10's value."}], "states": [{"state": "the path's start", "is": "a minimum", "energy_eV": -0.57, "lengths_Å": {"Si81–O137": 3.59, "Hf105–H101": 3.68, "Si81–H101": 1.46, "Hf105–O137": 1.93}, "bonded_neighbours_Å": {"Si81": "H101 1.46, O85 1.62, O78 1.62, O57 1.63", "H101": "Si81 1.46", "Hf105": "O137 1.93, 11 C at 2.26 to 2.56", "O137": "C136 1.39, Hf105 1.93"}, "bader_charges_e": {"Si81": 3.24, "H101": -0.7, "Hf105": 2.27, "O137": -1.24, "sum over the atoms from the gas": 0.01}, "gap_eV": {"r²SCAN+rVV10": 4.41, "HSE06-D3(BJ)": 5.2}, "dipole_e_Å": 0.29}, {"state": "saddle 1", "is": "a saddle", "energy_eV": 0.47, "lengths_Å": {"Si81–O137": 2.04, "Hf105–H101": 2.39, "Si81–H101": 1.49, "Hf105–O137": 2.12}, "angles_deg": {"H101–Si81–O137": 72, "Hf105–O137–Si81": 105, "Si81–H101–Hf105": 115, "O137–Hf105–H101": 56}, "imaginary_wavenumber_per_cm": 89, "bonded_neighbours_Å": {"Si81": "H101 1.49, O85 1.63, O57 1.65, O78 1.67, O137 2.04", "H101": "Si81 1.49", "Hf105": "O137 2.12, 11 C at 2.25 to 2.58", "O137": "C136 1.41, Si81 2.04, Hf105 2.12"}, "bader_charges_e": {"Si81": 3.26, "H101": -0.7, "Hf105": 2.25, "O137": -1.3}, "gap_eV": {"r²SCAN+rVV10": 4.01, "HSE06-D3(BJ)": 4.81}, "dipole_e_Å": 0.79}, {"state": "intermediate 1", "is": "a minimum", "energy_eV": -0.01, "lengths_Å": {"Si81–O137": 1.71, "Hf105–H101": 1.93, "Si81–H101": 1.65, "Hf105–O137": 2.29}}, {"state": "saddle 2", "is": "a saddle", "energy_eV": 0.32, "lengths_Å": {"Si81–O137": 1.65, "Hf105–H101": 1.86, "Si81–H101": 2.31, "Hf105–O137": 2.88}, "angles_deg": {"H101–Si81–O137": 71, "Hf105–O137–Si81": 107, "Si81–H101–Hf105": 126, "O137–Hf105–H101": 55}, "imaginary_wavenumber_per_cm": 39, "bonded_neighbours_Å": {"Si81": "O85 1.61, O78 1.62, O137 1.65, O57 1.65", "H101": "Hf105 1.86", "Hf105": "H101 1.86, 11 C at 2.26 to 2.63", "O137": "C136 1.43, Si81 1.65"}, "bader_charges_e": {"Si81": 3.35, "H101": -0.54, "Hf105": 2.15, "O137": -1.42}, "gap_eV": {"r²SCAN+rVV10": 4.15, "HSE06-D3(BJ)": 5.01}, "dipole_e_Å": 0.37}, {"state": "the path's end", "is": "a minimum", "energy_eV": -0.24, "lengths_Å": {"Si81–O137": 1.62, "Hf105–H101": 1.84, "Si81–H101": 3.88, "Hf105–O137": 5.22}, "bonded_neighbours_Å": {"Si81": "O78 1.61, O85 1.61, O137 1.62, O57 1.62", "H101": "Hf105 1.84", "Hf105": "H101 1.84, 11 C at 2.25 to 2.55", "O137": "C136 1.42, Si81 1.62"}, "bader_charges_e": {"Si81": 3.35, "H101": -0.51, "Hf105": 2.12, "O137": -1.42}, "gap_eV": {"r²SCAN+rVV10": 4.09, "HSE06-D3(BJ)": 4.94}, "dipole_e_Å": 0.45}, {"state": "the surface after the step", "is": "a minimum", "lengths_Å": {"Si81–O137": 1.61}, "bonded_neighbours_Å": {"Si81": "O137 1.61, O78 1.61, O85 1.62, O57 1.62", "O137": "C136 1.42, Si81 1.61"}, "bader_charges_e": {"Si81": 3.35, "O137": -1.42}, "gap_eV": {"r²SCAN+rVV10": 6.71, "HSE06-D3(BJ)": 7.83}, "band_edges_from_the_vacuum_eV": {"r²SCAN+rVV10": {"highest_filled": -7.39, "lowest_empty": -0.68}, "HSE06-D3(BJ)": {"highest_filled": -8.24, "lowest_empty": -0.42}}, "dipole_e_Å": 0.16}, {"state": "the leaving gas", "is": "a molecule of HfC₁₃H₁₈", "lengths_Å": {"Hf105–H101": 1.84}, "bonded_neighbours_Å": {"H101": "Hf105 1.84", "Hf105": "H101 1.84, 11 C at 2.24 to 2.54"}, "bader_charges_e": {"H101": -0.52, "Hf105": 2.12}, "homo_lumo_gap_eV": {"r²SCAN+rVV10": 4.17, "HSE06-D3(BJ)": 5.01}}], "vibrations_at_its_top": {"method": "r²SCAN+rVV10, harmonic, with imaginary wavenumbers written as negative", "moving_atoms": "C14H21HfO2Si", "zero_point_energy_less_the_reactants_eV": 0.09, "wavenumbers_per_cm": [3241, 3238, 3233, 3229, 3222, 3219, 3211, 3200, 3114, 3110, 3105, 3105, 3088, 3086, 3059, 3054, 3025, 3019, 2990, 2979, 2120, 1530, 1524, 1493, 1492, 1490, 1483, 1477, 1473, 1458, 1444, 1443, 1435, 1432, 1428, 1421, 1405, 1402, 1383, 1379, 1317, 1275, 1263, 1262, 1255, 1186, 1179, 1175, 1099, 1092, 1074, 1071, 1060, 1057, 1052, 1051, 1040, 1007, 994, 993, 956, 954, 918, 916, 890, 872, 870, 865, 834, 825, 812, 807, 765, 673, 650, 646, 635, 632, 622, 620, 589, 584, 547, 529, 467, 444, 358, 351, 346, 342, 321, 314, 306, 299, 293, 286, 266, 258, 252, 234, 205, 195, 190, 174, 167, 157, 148, 135, 131, 88, 83, 67, 52, 42, 31, 28, -88]}, "positions_Å": {"saddle 1": "O57 5.56 10.69 12.25; O78 4.46 12.95 11.94; Si81 5.40 12.13 13.05; O85 6.79 12.98 12.90; H101 4.41 12.44 14.11; Hf105 5.32 12.62 16.32; C106 4.01 10.96 17.60; C107 3.46 10.86 16.29; C108 3.52 9.66 15.41; C109 2.84 12.10 16.02; C110 2.96 12.94 17.15; C111 3.67 12.23 18.13; H112 4.55 10.17 18.11; H113 3.83 9.92 14.39; H114 2.54 9.19 15.34; H115 4.22 8.92 15.80; H116 2.35 12.36 15.09; H117 2.59 13.95 17.23; H118 3.92 12.59 19.12; C119 7.58 12.09 17.39; C120 7.83 13.21 16.56; C121 8.77 13.29 15.40; C122 7.07 14.28 17.07; C123 6.36 13.83 18.21; C124 6.70 12.47 18.42; H125 8.02 11.11 17.28; H126 9.80 13.29 15.76; H127 8.60 14.20 14.84; H128 8.66 12.45 14.71; H129 7.04 15.27 16.66; H130 5.70 14.42 18.82; H131 6.33 11.84 19.21; C132 4.76 14.61 15.42; H133 5.56 14.90 14.72; H134 3.83 14.56 14.86; H135 4.67 15.43 16.14; C136 6.85 10.18 15.04; O137 6.08 11.35 14.81; H138 7.92 10.39 14.98; H139 6.60 9.43 14.29; H140 6.62 9.76 16.02", "the surface after the step": "O57 5.35 11.07 11.74; O78 3.88 13.13 12.38; Si81 5.17 12.26 12.82; O85 6.49 13.19 12.84; C136 5.82 11.03 15.12; O137 4.87 11.71 14.30; H138 6.79 11.53 15.09; H139 5.94 10.00 14.78; H140 5.44 11.03 16.14"}, "notes_on_the_results": {"doubts": ["Another proposed path, which might be lower, came to nothing in DFT. The path has a hump, at which no saddle was found."]}}, {"sort": "exchange of its Me with the face's Si–H", "equation": "Si–H* + Hf(MeCp)₂Me(OMe) → Si–Hf(MeCp)₂(OMe)* + CH₄", "reacting_bonds": {"where_the_path's_search_began": "at a SiH bonded to three O, with that group's own hydrogen", "bonds_to_form": ["H101–C132", "Hf105–Si81"], "bonds_to_break": ["Si81–H101", "Hf105–C132"]}, "outcome": "One saddle was found on the path.", "values": [{"quantity": "barrier, from the bound molecule to the highest saddle", "eV": {"r²SCAN+rVV10": 1.74, "HSE06-D3(BJ)": 1.79, "optB88-vdW": 1.8, "rev-vdW-DF2": 1.72, "ωB97M-V": 1.97}, "agreement": "The slab's 5 methods with dispersion span 0.25 eV, or 14% of r²SCAN+rVV10's value."}, {"quantity": "energy of the highest saddle, from the reactants apart", "eV": {"r²SCAN+rVV10": 1.14, "HSE06-D3(BJ)": 1.0, "optB88-vdW": 0.96, "rev-vdW-DF2": 1.16, "ωB97M-V": 1.25}, "agreement": "The slab's 5 methods with dispersion agree on the sign, and span 0.29 eV, or 25% of r²SCAN+rVV10's value."}, {"quantity": "reaction energy with all the products on the surface, from the reactants apart", "eV": {"r²SCAN+rVV10": -0.95, "HSE06-D3(BJ)": -1.26, "optB88-vdW": -1.25, "rev-vdW-DF2": -0.95, "ωB97M-V": -1.1}, "agreement": "The slab's 5 methods with dispersion agree on the sign, and span 0.31 eV, or 33% of r²SCAN+rVV10's value."}, {"quantity": "reaction energy with the by-product in the gas, from the reactants apart", "eV": {"r²SCAN+rVV10": -0.79, "HSE06-D3(BJ)": -1.07, "optB88-vdW": -1.01, "rev-vdW-DF2": -0.8, "ωB97M-V": -0.91}, "agreement": "The slab's 5 methods with dispersion agree on the sign, and span 0.28 eV, or 35% of r²SCAN+rVV10's value."}, {"quantity": "desorption energy of the by-product, which includes the surface's relaxation afterwards, with no barrier searched for", "eV": {"r²SCAN+rVV10": 0.17, "HSE06-D3(BJ)": 0.19, "optB88-vdW": 0.24, "rev-vdW-DF2": 0.15, "ωB97M-V": 0.19}, "agreement": "The slab's 5 methods with dispersion agree on the sign, and span 0.09 eV, or 53% of r²SCAN+rVV10's value."}], "states": [{"state": "the saddle", "is": "a saddle", "energy_eV": 1.14, "lengths_Å": {"H101–C132": 1.49, "Hf105–Si81": 3.12, "Si81–H101": 1.78, "Hf105–C132": 2.46}, "angles_deg": {"Si81–H101–C132": 159, "Hf105–C132–H101": 54, "H101–Si81–Hf105": 36, "C132–Hf105–Si81": 69}, "imaginary_wavenumber_per_cm": 1060, "bonded_neighbours_Å": {"Si81": "O85 1.63, O78 1.65, O57 1.65, H101 1.78, Hf105 3.12", "H101": "Si81 1.78, Hf105 1.98", "Hf105": "H101 1.98, O137 2.00, 11 C at 2.46 to 2.63, Si81 3.12", "C132": "H134 1.09, H135 1.09, H133 1.09, Hf105 2.46"}, "bader_charges_e": {"Si81": 2.51, "H101": -0.16, "Hf105": 2.25, "C132": -0.37}, "gap_eV": {"r²SCAN+rVV10": 3.59, "HSE06-D3(BJ)": 4.35}, "dipole_e_Å": 0.33}, {"state": "the path's end", "is": "a minimum", "energy_eV": -0.95, "lengths_Å": {"H101–C132": 1.09, "Hf105–Si81": 2.75, "Si81–H101": 6.81, "Hf105–C132": 6.5}, "bonded_neighbours_Å": {"Si81": "O85 1.66, O78 1.66, O57 1.67, Hf105 2.75", "H101": "C132 1.09", "Hf105": "O137 1.92, 10 C at 2.48 to 2.52, Si81 2.75", "C132": "H134 1.09, H101 1.09, H135 1.09, H133 1.09"}, "bader_charges_e": {"Si81": 2.09, "H101": -0.01, "Hf105": 2.14, "C132": 0.0}, "gap_eV": {"r²SCAN+rVV10": 3.94, "HSE06-D3(BJ)": 4.79}, "dipole_e_Å": 0.77}, {"state": "the surface after the step", "is": "a minimum", "lengths_Å": {"Hf105–Si81": 2.75}, "bonded_neighbours_Å": {"Si81": "O85 1.66, O78 1.66, O57 1.67, Hf105 2.75", "Hf105": "O137 1.92, 10 C at 2.48 to 2.52, Si81 2.75"}, "bader_charges_e": {"Si81": 2.09, "Hf105": 2.13}, "gap_eV": {"r²SCAN+rVV10": 3.93, "HSE06-D3(BJ)": 4.77}, "band_edges_from_the_vacuum_eV": {"r²SCAN+rVV10": {"highest_filled": -5.24, "lowest_empty": -1.31}, "HSE06-D3(BJ)": {"highest_filled": -5.71, "lowest_empty": -0.94}}, "dipole_e_Å": 0.79}]}], "other_sorts_that_were_searched": [{"sort": "a swap of its Me for the hydrogen of the face's Si–H", "equation": "Si–H* + Hf(MeCp)₂Me(OMe) → Si–Me* + HfH(MeCp)₂(OMe)", "outcome": "The potential ranked it behind those above, so DFT didn't follow it."}, {"sort": "scission of its Hf–Me bond", "equation": "Hf(MeCp)₂Me(OMe) → Hf(MeCp)₂(OMe)* + Me*", "outcome": "The potential ranked it behind those above, so DFT didn't follow it."}, {"sort": "exchange of its OMe with the face's Si–H", "equation": "Si–H* + Hf(MeCp)₂Me(OMe) → Si–Hf(MeCp)₂Me* + MeOH", "outcome": "The potential ranked it behind those above, so DFT didn't follow it."}], "rates": {"about": "Rates are by transition-state theory, from each named method's energies on r²SCAN+rVV10's structures, with a value for each temperature. The spread is the range of the methods' logarithms. rev-vdW-DF2 and optB88-vdW are close kin, so their agreement shows little. Gases are ideal, with their translation, rigid rotation, symmetry number and spin. Calculated vibrations are r²SCAN+rVV10's harmonic ones, of the whole molecule and of the surface's light atoms that it engages. A small imaginary one counts as real, and any under 50 cm⁻¹ is raised to that. Estimated vibrations come from a rule of ours, which turns a gas's rigid motions into soft vibrations and is fitted to calculated ones, so their prefactors are only typical ones. On 919 calculated states, most of them outside that fit, it misses the free energy's thermal part by 12% on average (about 13-fold in a rate at 280 °C), and by far more with bulky ligands, so it's shifted to match a like calculated state where there is one. Every site is taken to cover 0.2 nm², to match the calculated one, to ignore its neighbours and to trap each molecule that strikes it while it's empty. Desorption follows from that by detailed balance. “At once” marks a constant over kT/h, about 10¹³ s⁻¹, where this theory fails and no spread is given. A reaction's rate is how fast an unreacted site is converted for good, if that were its only reaction. A product can fall back until its by-product leaves, or until a further step uses it up, which is assumed to take a second. Only the time that a site spends unreacted is counted, so a rate can exceed that step's. The rate includes the wait for a molecule, so it can't exceed the collisions, and methods that all reach that limit may still differ on the barrier. Tunnelling, other conformers and a weakly bound molecule's free gliding are left out, so the spread isn't the whole error. These are single steps on an ideal face, and not rates of growth.", "celsius": [150, 250, 350, 450], "gas_pressure_Pa": 10, "log10_collisions_with_a_site_per_second": [4.1, 4.1, 4.0, 4.0], "the_whole_molecule": {"vibrations": "calculated", "entropy_of_adsorption_J_per_mol_K_at_250_C_and_1_bar": -198, "desorption": {"log10_rate_constant_per_second": {"r²SCAN+rVV10": [12.3, "at once", "at once", "at once"], "rev-vdW-DF2": [12.8, "at once", "at once", "at once"], "optB88-vdW": [9.5, 11.1, 12.3, 13.0], "HSE06-D3(BJ)": [10.1, 11.7, 12.7, "at once"], "ωB97M-V": [10.9, 12.3, "at once", "at once"], "spread": [3.3, null, null, null]}}, "log10_share_of_sites_taken_if_it_did_not_react": {"r²SCAN+rVV10": [-8.2, -9.4, -10.1, -10.7], "rev-vdW-DF2": [-8.7, -9.8, -10.5, -11.0], "optB88-vdW": [-5.3, -7.1, -8.2, -9.0], "HSE06-D3(BJ)": [-6.0, -7.6, -8.7, -9.4], "ωB97M-V": [-6.7, -8.2, -9.2, -9.9], "spread": [3.4, 2.7, 2.3, 2.0]}}, "reactions": [{"equation": "Si–H* + Hf(MeCp)₂Me(OMe) → Si–OMe* + HfH(MeCp)₂Me", "vibrations": "calculated", "over_its_transition_state_from_the_bound_molecule": {"log10_prefactor_per_second_at_250_C": 10.0, "arrhenius_activation_energy_eV_at_250_C": {"r²SCAN+rVV10": 1.11, "rev-vdW-DF2": 1.23, "optB88-vdW": 1.22, "HSE06-D3(BJ)": 1.15, "ωB97M-V": 1.07}, "log10_rate_constant_per_second": {"r²SCAN+rVV10": [-3.2, -0.7, 1.1, 2.3], "rev-vdW-DF2": [-4.7, -1.9, 0.0, 1.4], "optB88-vdW": [-4.6, -1.8, 0.1, 1.5], "HSE06-D3(BJ)": [-3.7, -1.1, 0.7, 2.0], "ωB97M-V": [-2.7, -0.3, 1.4, 2.6], "spread": [2.0, 1.6, 1.4, 1.2]}}, "log10_reverse_rate_constant_per_second": {"r²SCAN+rVV10": [1.2, 3.0, 4.2, 5.0], "rev-vdW-DF2": [0.5, 2.4, 3.7, 4.6], "optB88-vdW": [0.6, 2.4, 3.7, 4.6], "HSE06-D3(BJ)": [-0.3, 1.7, 3.1, 4.1], "ωB97M-V": [0.6, 2.5, 3.8, 4.7], "spread": [1.5, 1.3, 1.1, 0.9]}, "desorption_of_its_by_product": {"log10_rate_constant_per_second": {"r²SCAN+rVV10": ["at once", "at once", "at once", "at once"], "rev-vdW-DF2": ["at once", "at once", "at once", "at once"], "optB88-vdW": [10.9, 12.4, "at once", "at once"], "HSE06-D3(BJ)": [11.6, 12.9, "at once", "at once"], "ωB97M-V": [12.3, "at once", "at once", "at once"]}}, "log10_chance_that_a_colliding_molecule_reacts_before_it_leaves": {"r²SCAN+rVV10": [-15.5, -14.1, -13.1, -12.4], "rev-vdW-DF2": [-17.5, -15.8, -14.5, -13.6], "optB88-vdW": [-14.0, -12.9, -12.2, -11.6], "HSE06-D3(BJ)": [-13.8, -12.8, -12.0, -11.4], "ωB97M-V": [-13.6, -12.6, -11.8, -11.3], "spread": [3.9, 3.2, 2.7, 2.3]}, "log10_rate_per_site_per_second_if_it_were_the_only_reaction": {"r²SCAN+rVV10": [-11.3, -10.0, -9.1, -8.4], "rev-vdW-DF2": [-13.4, -11.7, -10.5, -9.6], "optB88-vdW": [-9.9, -8.9, -8.1, -7.6], "HSE06-D3(BJ)": [-9.7, -8.7, -8.0, -7.4], "ωB97M-V": [-9.4, -8.5, -7.8, -7.3], "spread": [4.0, 3.2, 2.7, 2.3]}}, {"equation": "Si–H* + Hf(MeCp)₂Me(OMe) → Si–Hf(MeCp)₂(OMe)* + CH₄", "vibrations": "calculated and estimated", "over_its_transition_state_from_the_bound_molecule": {"log10_prefactor_per_second_at_250_C": 10.0, "log10_rate_constant_per_second": {"r²SCAN+rVV10": [-10.4, -6.5, -3.9, -2.0], "rev-vdW-DF2": [-10.1, -6.3, -3.7, -1.8], "optB88-vdW": [-11.2, -7.1, -4.4, -2.4], "HSE06-D3(BJ)": [-11.0, -7.0, -4.3, -2.3], "ωB97M-V": [-13.2, -8.8, -5.8, -3.6], "spread": [3.1, 2.5, 2.1, 1.8]}}, "log10_rate_per_site_per_second_if_it_were_the_only_reaction": {"r²SCAN+rVV10": [-18.6, -15.9, -14.0, -12.7], "rev-vdW-DF2": [-18.9, -16.1, -14.2, -12.8], "optB88-vdW": [-16.5, -14.2, -12.6, -11.4], "HSE06-D3(BJ)": [-17.0, -14.6, -12.9, -11.7], "ωB97M-V": [-20.0, -17.0, -14.9, -13.4], "spread": [3.5, 2.8, 2.3, 2.0]}}]}, "run_times": ["placing of the adsorbate's starts, by geometry alone: 9 s on 4 vCPUs (Intel Xeon).", "relaxations with a learned potential, and not DFT, 2 runs (140 atoms): 1 to 76 s each on one shared H100.", "anneals by molecular dynamics, and relaxations with a learned potential, and not DFT, 3 runs (108 to 140 atoms): 36 to 60 s each on one shared H100.", "search for poses with the learned potential PET-MAD-S 1.6.0 and D3 (140 atoms): 1,550 s on 16 vCPUs (Intel Xeon).", "r²SCAN+rVV10 relaxation, with the learned potential PET-MAD choosing the steps, 13 runs (104 to 140 atoms): 36 to 691 s each on 16 vCPUs (AMD EPYC, Intel Xeon).", "r²SCAN+rVV10 single point, with a search for lower electronic states, 16 runs (104 to 140 atoms): 41 to 399 s each on 16 vCPUs (AMD EPYC, Intel Xeon).", "r²SCAN+rVV10 relaxation of a molecule in the DFT code, with the learned potential PET-MAD choosing the steps, 2 runs (32 to 36 atoms): 74 to 288 s each on 16 vCPUs (AMD EPYC, Intel Xeon).", "r²SCAN+rVV10 single point of a molecule in the DFT code, with a search for lower electronic states, 2 runs (32 to 36 atoms): 54 to 57 s each on 16 vCPUs (AMD EPYC).", "search for the step's paths with the learned potential PET-MAD and D3(BJ), 5 runs (140 atoms): 3,335 to 5,051 s each on 16 vCPUs (AMD EPYC, Intel Xeon).", "first guesses at the step's saddles with the learned potential PET-MAD and D3(BJ), 5 runs (140 atoms): 452 to 507 s each on 16 vCPUs (AMD EPYC, Intel Xeon).", "searches for saddles and their ends with a learned potential, and not DFT, 15 runs (140 atoms): 14 to 338 s each on one shared H100.", "turning groups about their bonds, with no energies, 5 runs: 4 s each on 4 vCPUs (AMD EPYC).", "checks of the proposed structures with the learned potential PET-MAD and D3(BJ), 5 runs (140 atoms): 315 to 496 s each on 8 vCPUs (AMD EPYC).", "r²SCAN+rVV10 search for saddles and their ends in the DFT code, with the learned potential PET-MAD choosing the steps, 2 runs (140 atoms): 1,633 to 4,050 s each on 32 vCPUs (AMD EPYC, Intel Xeon).", "rev-vdW-DF2 single point of a molecule in the DFT code, with a search for lower electronic states, 2 runs (32 to 36 atoms): 27 to 37 s each on 16 vCPUs (AMD EPYC).", "optB88-vdW single point of a molecule in the DFT code, with a search for lower electronic states, 2 runs (32 to 36 atoms): 40 to 45 s each on 16 vCPUs (Intel Xeon).", "HSE06-D3(BJ) single point of a molecule in the DFT code, with a search for lower electronic states (36 atoms): 16 s on one H200.", "ωB97M-V single point of a molecule in the DFT code, with a search for lower electronic states (36 atoms): 22 s on one H200.", "HSE06-D3(BJ) single point of a molecule in the DFT code, with a search for lower electronic states (32 atoms): 63 s on 16 vCPUs (AMD EPYC).", "ωB97M-V single point of a molecule in the DFT code, with a search for lower electronic states (32 atoms): 133 s on 16 vCPUs (AMD EPYC).", "rev-vdW-DF2 single point, with a search for lower electronic states, 2 runs (104 to 140 atoms): 45 to 81 s each on 16 vCPUs (AMD EPYC).", "optB88-vdW single point, with a search for lower electronic states, 2 runs (104 to 140 atoms): 35 to 76 s each on 16 vCPUs (AMD EPYC).", "HSE06-D3(BJ) single point, with a search for lower electronic states, 2 runs (104 to 140 atoms): 250 to 817 s each on 16 vCPUs (AMD EPYC, Intel Xeon).", "ωB97M-V single point, with a search for lower electronic states, 2 runs (104 to 140 atoms): 850 to 1,306 s each on 16 vCPUs (AMD EPYC, Intel Xeon).", "rev-vdW-DF2 single points on 5 structures in the DFT code, with a search for lower electronic states (140 atoms): 390 s on 16 vCPUs (AMD EPYC).", "optB88-vdW single points on 5 structures in the DFT code, with a search for lower electronic states (140 atoms): 715 s on 16 vCPUs (Intel Xeon).", "HSE06-D3(BJ) single points on 5 structures in the DFT code, with a search for lower electronic states (140 atoms): 970 s on 16 vCPUs (AMD EPYC).", "a run of the DFT code that needed more memory, 2 runs (140 atoms): 2,770 to 4,931 s each on 16 vCPUs (Intel Xeon).", "ωB97M-V single points on 5 structures in the DFT code, with a search for lower electronic states (140 atoms): 2,926 s on 32 vCPUs (AMD EPYC).", "r²SCAN+rVV10 relaxation of a molecule in the DFT code, with the learned potential PET-MAD choosing the steps (5 atoms): 48 s on 8 vCPUs (Intel Xeon).", "r²SCAN+rVV10 single point of a molecule in the DFT code, with a search for lower electronic states (5 atoms): 34 s on 8 vCPUs (AMD EPYC).", "rev-vdW-DF2 single point of a molecule in the DFT code, with a search for lower electronic states (5 atoms): 11 s on 8 vCPUs (AMD EPYC).", "optB88-vdW single point of a molecule in the DFT code, with a search for lower electronic states (5 atoms): 11 s on 8 vCPUs (AMD EPYC).", "HSE06-D3(BJ) single point of a molecule in the DFT code, with a search for lower electronic states (5 atoms): 11 s on 8 vCPUs (AMD EPYC).", "ωB97M-V single point of a molecule in the DFT code, with a search for lower electronic states (5 atoms): 29 s on 8 vCPUs (AMD EPYC).", "rev-vdW-DF2 single points on 4 structures in the DFT code, with a search for lower electronic states (140 atoms): 328 s on 16 vCPUs (Intel Xeon).", "optB88-vdW single points on 4 structures in the DFT code, with a search for lower electronic states (140 atoms): 219 s on 16 vCPUs (AMD EPYC).", "HSE06-D3(BJ) single points on 4 structures in the DFT code, with a search for lower electronic states (140 atoms): 2,419 s on 16 vCPUs (Intel Xeon).", "ωB97M-V single points on 4 structures in the DFT code, with a search for lower electronic states (140 atoms): 3,850 s on 32 vCPUs (AMD EPYC).", "r²SCAN+rVV10 force constants by finite differences in the DFT code, 14 runs (32 to 140 atoms): 117 to 3,714 s each on 16 vCPUs (AMD EPYC, Intel Xeon)."]}